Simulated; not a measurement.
{"property": "core-level binding energies and their shifts (XPS)", "surface": "Ge(100)-(2×1), with one H on each dimer atom", "species": "What this step leaves on the surface.", "step": "Ligand exchange on a hydrogen-ended face, on Ge(100)-(2×1), with one H on each dimer atom: GaMe₃ binds at Ge–H and loses Me as CH₄", "equation": "Ge–H* + GaMe₃ → Ge–GaMe₂* + CH₄", "notation": "A star marks what is bound to the surface. Me is methyl.", "molecules": ["GaMe₃, trimethylgallium (TMGa)", "CH₄, methane"], "structure_from": "r²SCAN+rVV10 in our DFT code relaxed it, after a search with a learned potential. In that functional the step's energy is -1.13 eV, where a negative one is downhill. That doesn't show that the step occurs, and the product may have lower forms.", "series": ["Core levels after a step on several surfaces: GaMe₃ binds at X–H and loses Me as CH₄, changing the surface", "Core levels after a step on Ge(100)-(2×1), with one H on each dimer atom: MMe₃ binds at Ge–H and loses Me as CH₄, changing the central atom M"], "slab": "The slab was cut from the bulk crystal, with 7 atomic layers and an H-capped back. The lowest 2 layers and their H are held. Here its cell has 56 Ge, 29 H, Ga and 2 C in all, on 1.28 nm², which makes 0.78 of the added species per nm².", "definition": "A binding energy is the energy that takes one electron out of that atom's core shell, with the other electrons relaxed and the nuclei held, as in the main line of an X-ray photoelectron spectrum (XPS). It counts from the clean face's vacuum level, with the substrate's own lines held where they are on the clean face, as spectra are aligned in practice. A measured spectrum counts from the sample's Fermi level, and so lies several eV lower, so it's the distances between the lines here, the substrate's included, that compare with one. A shift is this line less the other, so that a positive one is a higher binding energy. Its initial-state part is the change in the depth of the shell's Kohn–Sham level without a hole, and its final-state part is the rest, which is negative where the hole is better screened. Satellites, multiplets and vibrations are left out.", "method": "Plane-wave PAW DFT in VASP 6.6.1, in r²SCAN, HSE06 and PBEsol, all on that one structure, with a cutoff of 450 eV, real-space projectors, Gaussian smearing of 0.05 eV, a shifted 2×2 mesh, and the Coulomb kernel cut off across the vacuum. The PAW files are Ge_d, H, Ga_d and C. Each energy is the difference of two self-consistent total energies, with and without the hole (ΔSCF). The hole is spherical and has no spin, and the rest of the core is frozen. The runs have no spin. The electron leaves the slab. Our own classical correction turns the thin slab, with a hole in every cell, into a thick solid with one hole. It treats the hole as a charge in a layered dielectric (after Komsa and Pasquarello, Phys. Rev. Lett. 110, 095505, 2013), whose permittivity is the slab's own answer to a field in r²SCAN. With a hole the bands' fillings are held, with few or no empty bands, so VASP's warnings of too few bands and of their order are expected. The energy is minimised until a step gains under 3 meV, or for at most 16 steps (twice, if those still gain over 30), in PBEsol from the ground state's orbitals, and then in each other functional from the last one's. That aims at the state which grows out of the ground state, though where the hole pulls an empty level down, electrons can drift into it. Ge's 3d shell is in the valence, so a hole in its 3p shell stands in for one in 3d. HSE06 took one point of that mesh, plus r²SCAN's change from there to the whole mesh. Charges are Bader's, from critic2, and count the hole's own. They're only a rough guide to a shift, since a hole makes its atom's basin swell, and the border between two atoms of one element moves easily. So a species' gain of Bader electrons overstates what the hole draws from the slab, most of all where its atom is bonded to the surface. A bond here is a distance within about 0.4 Å of the sum of two covalent radii.", "scale": "The calculation gives only differences, so each functional is made to match one measured line of each element, which no shift depends on: Ga 2p3/2 at 1116.4 eV from the Fermi level in gallium (as given by the X-Ray Data Booklet), with HSE06 made to match r²SCAN on GaMe3 gas instead; C 1s at 290.84 eV in CH4 gas (as given by Wang and Chong, 2025); Ge 3d5/2 at 36.85 eV in GeH4 gas (our estimate from the unresolved doublet's 36.9 eV in Perry and Jolly, 1973, on a later calibration). ", "known_errors": "Our lab check was on bare and ended faces of Si, Ge, diamond and SiC, small organic molecules on Si and Ge, and bare III–V faces. r²SCAN missed 31 measured shifts between two lines of one element in one sample by 0.12 eV on average, or 25% of their mean size (HSE06 by 0.12 eV and PBEsol by 0.14 eV), and by 0.6 at most, and had the right sign in 24 of the 25 of 0.2 eV or more. It missed 6 distances between lines of unlike elements by 0.17 eV on average, or 0.06% (HSE06 by 0.16 eV and PBEsol by 0.24 eV), and by 0.3 at most. In a change of those from one species or surface to another it missed by 0.23 eV, or 25% of the changes' mean size. That met our own marks. It had no case like this one, with such a species on this sort of substrate, so these values' errors may be larger. The scale of Ga is set in a metallic crystal, and carries over to other materials less well. On such scales r²SCAN's binding energies of gases were off from measurements by -0.1 to +0.1 eV for Sn, -1.2 to -0.3 eV for Ti, -1.1 to -0.3 eV for Cr, +0.3 to +0.4 eV for Fe and +0.2 to +0.9 eV for Co (at most 0.3%), and no other element was tested. A distance between such a line and another element's has that error too, and shifts between like compounds should be surer. On the molecules by which we chose the PAW files, r²SCAN's shifts differed on average from those of all-electron PySCF, whose whole core relaxes, by 0.04 eV for Ga (2%; 4 molecules; 0.29 eV in the final-state part alone), 0.05 eV for C (1%; 10 molecules; 0.03 eV in the final-state part alone) and 0.04 eV for Ge (1%; 5 molecules; 0.10 eV in the final-state part alone). In tests on a few insulators and semiconductors, a line moved by 0.03 eV on average and 0.16 at most with the holes twice as far apart, at the same coverage (21 holes, in PBEsol); by 0.03 eV on average and 0.10 at most with a thicker slab (9 holes, in PBEsol); by 0.01 eV on average and 0.08 at most with a finer k-mesh (15 holes, in PBEsol); by 0.03 eV on average and 0.13 at most with a cutoff of 600 eV and exact projectors (9 holes, in r²SCAN). No shift of a surface species from a free molecule was checked against measurements, and such a one also has the error of the face's vacuum level. The lines are for this coverage, and include the field of the species in the other cells. In three PBEsol tests outside metals, a quarter of the coverage moved a line by 0.14 to 0.37 eV, or 14 to 27% of the species' change to the vacuum level. A line also depends on its structure: bonds 0.02 Å shorter moved one molecule's Hf 4f by 0.22 eV.", "substrate": {"about": "Its own lines are of a hole on one atom near the clean slab's middle, which is only 4 Å under its outermost atoms, moved by their initial-state shifts to the mean of that element's atoms there.", "binding_energy_eV": {"Ge 3d5/2": {"r²SCAN": 33.66, "HSE06": 33.71, "PBEsol": 33.7}}, "standard_deviation_of_those_atoms'_levels_in_r²SCAN_eV": {"Ge": 0.12}, "electronic_permittivity_in_the_slab's_middle_in_r²SCAN": 14.3, "change_of_the_vacuum_level_from_the_clean_face's_in_r²SCAN_eV": -0.29}, "lines": [{"line": "Ga 2p3/2", "atom": "Ga1", "which_is": "Ga in C2H6Ga, bonded to 2 C, and to Ge of the surface", "atoms_like_it_with_itself": 1, "bond_lengths_ang": {"C": [1.96, 1.96], "surface Ge": [2.45]}, "height_over_the_clean_face's_outermost_heavy_atom_ang": 2.0, "binding_energy_eV": {"r²SCAN": 1121.76, "HSE06": 1121.8, "PBEsol": 1121.61}, "shifts": [{"from": "free GaMe3's Ga bonded to 3 C", "eV": {"r²SCAN": -1.4, "HSE06": -1.36, "PBEsol": -1.47}, "initial-state_part_in_r²SCAN_eV": 0.97, "final-state_part_in_r²SCAN_eV": -2.37}], "in_r²SCAN": {"bader_charge_without_and_with_the_hole_e": [1.0, 1.03], "species'_gain_of_bader_electrons_with_the_hole": 0.65, "correction_for_the_hole's_images_already_included_eV": 2.46}}, {"line": "C 1s", "atom": "C2", "which_is": "C in C2H6Ga, bonded to 3 H and Ga", "atoms_like_it_with_itself": 2, "bond_lengths_ang": {"H": [1.09, 1.09, 1.09], "Ga": [1.96]}, "height_over_the_clean_face's_outermost_heavy_atom_ang": 2.6, "binding_energy_eV": {"r²SCAN": 288.4, "HSE06": 288.42, "PBEsol": 288.45}, "shifts": [{"from": "free GaMe3's C bonded to 3 H and Ga", "eV": {"r²SCAN": -1.17, "HSE06": -1.17, "PBEsol": -1.22}, "initial-state_part_in_r²SCAN_eV": 0.62, "final-state_part_in_r²SCAN_eV": -1.79}], "in_r²SCAN": {"bader_charge_without_and_with_the_hole_e": [-0.37, -1.21], "species'_gain_of_bader_electrons_with_the_hole": 0.33, "correction_for_the_hole's_images_already_included_eV": 2.69}}, {"line": "Ge 3d5/2", "atom": "Ge3", "which_is": "surface Ge bonded to 3 Ge, and to Ga of the species", "atoms_like_it_with_itself": 1, "bond_lengths_ang": {"Ge": [2.46, 2.46, 2.52], "species Ga": [2.45]}, "height_over_the_clean_face's_outermost_heavy_atom_ang": 0.1, "binding_energy_eV": {"r²SCAN": 33.47, "HSE06": 33.54, "PBEsol": 33.54}, "shifts": [{"from": "the substrate's own line", "eV": {"r²SCAN": -0.19, "HSE06": -0.17, "PBEsol": -0.17}, "initial-state_part_in_r²SCAN_eV": -0.25, "final-state_part_in_r²SCAN_eV": 0.06}], "in_r²SCAN": {"bader_charge_without_and_with_the_hole_e": [-0.15, -0.47], "correction_for_the_hole's_images_already_included_eV": 2.26}}], "agreement_of_the_functionals": {"shifts_whose_sign_they_agree_on": 3, "shifts_whose_sign_they_disagree_on": 0, "their_mean_span": "0.06 eV, or 6% of the shifts' mean size"}, "clean_face's_top_atoms'_binding_energies_in_r²SCAN_eV": ["Ge bonded to H and 3 Ge, 0.0 Å deep: 33.81", "Ge bonded to 4 Ge, 1.3 Å deep: 33.65"], "structure": {"about": "In Å, with z along the outward normal. The atoms with lines are numbered, and the rest of the species and the slab's nearest atoms follow.", "cell_ang": [[11.313, 0.0, 0.0], [0.0, 11.313, 0.0], [0.0, 0.0, 23.0]], "atoms": ["Ga1 0.00 0.00 0.00", "C2 -1.70 -0.74 0.63", "Ge3 1.08 -1.08 -1.91", "C 0.74 1.70 0.63", "H 0.11 2.14 1.40", "H 0.81 2.40 -0.21", "H 1.75 1.56 1.02", "H -1.56 -1.74 1.03", "H -2.15 -0.10 1.39", "H -2.39 -0.82 -0.21", "Ge -0.70 -2.08 -3.28", "Ge 2.08 0.70 -3.28", "H 3.60 2.08 -0.58", "H -2.08 -3.60 -0.58", "Ge 2.86 -2.86 -1.98", "H 0.44 5.22 -0.57", "H -5.21 -0.43 -0.56", "H -2.37 2.37 -0.57", "H 3.26 -3.26 -0.54"]}, "run_times": ["the ground state of a slab in VASP, in PBEsol and then r²SCAN, with its answer to a field (88 atoms): 1,282 s on 16 vCPUs (Intel Xeon).", "the ground state of a slab in VASP, in PBEsol and then r²SCAN and then HSE06 (88 atoms): 3,733 s on 16 vCPUs (Intel Xeon).", "a core hole of a slab in VASP, in PBEsol and then r²SCAN, 3 runs (88 atoms): 597 to 695 s each on 16 vCPUs (AMD EPYC, Intel Xeon).", "a core hole of a slab in VASP, in PBEsol and then r²SCAN and then HSE06, 3 runs (88 atoms): 1,308 to 1,603 s each on 16 vCPUs (Intel Xeon)."]}